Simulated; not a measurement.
{"series": "Selective deposition: each precursor, with no inhibitor, on two surfaces. The first is bare Ru(0001), and the second is β-Si₃N₄(0001) with 6.0 Si–H and 6.0 NH per nm²", "what_changes": "the precursor", "about": "These values are gathered from the members' own records, and the series may have further members that aren't given here. A pair of members is compared in the methods that have both. The methods disagree on it if two put it in opposite orders, each by more than any stated margin, and it's otherwise too close to tell if one is within that margin. Signs are counted likewise. A percentage is null where the mean size is within the margin. Agreement between methods doesn't show that they're right.", "quantities": [{"quantity": "log₁₀ of the precursor's uptake on the first surface over that on the second, at 250 °C", "methods_and_checks": ["Plane-wave PAW DFT, on periodic slabs. Learned potentials quenched any glass and proposed the poses and paths, and r²SCAN+rVV10 refined the lowest, so it gives the structures, bond lengths and charges. The other functionals' energies are single points on those structures, with hybrids only where the slab has a gap. A lower pose or path may exist, and only a few sorts of first reaction were searched. Rates are by transition-state theory, with the precursor at 10 Pa, and some vibrations only estimated. They can't exceed the collisions, so methods that reach that limit agree whatever their barriers. The precursor's uptake is how often an empty site gains it for at least a second. Where the bound molecule stays that long, every collision is assumed to count, less any that a calculated saddle before that state turns back. Otherwise it's the collisions times the chance of its likeliest reaction that leaves its central atom there. It has a range where a product can fall back or carry that atom off, or where the whole molecule, if it ignored its neighbours, would fill most sites but leaves within a second, as the further step that uses that state up takes a second or no time. Where r²SCAN+rVV10 has a by-product leave within that second, its calculated exit is the further step, and gives no range. A method that gives a member such a range has no value for it, so the tallies leave it out, and can overstate the agreement. An H that splits off on a metal is assumed not to return. rev-vdW-DF2 and optB88-vdW are close kin, so their agreement shows little. A star marks what is bound to the surface, and ·H a molecule or ligand that has taken up a hydrogen. This method's transition states missed our check against measurements: r²SCAN+rVV10 put 18 of 19, mostly of small molecules on silicon and metals, lower against the gas than experiments do, and was off by 0.38 eV on average (76% of their mean size, or 3.7 decades in a rate at 250 °C), and rev-vdW-DF2 by 0.30 eV (59%). A second check judged r²SCAN+rVV10's mean errors by pass marks that we fixed beforehand. Its measurements are mostly of small molecules, and its desorptions mostly of weakly bound ones, near 200 K. The 55 free-energy barriers to desorption from metals were 22% off, mostly too high, which passes, but is no better than guessing one value for all (rev-vdW-DF2 was 30% off, mostly too low, and misses). Without Au and Ag r²SCAN+rVV10's error is 32%, which would miss. The 31 on bare oxides and graphite were 18% off, which passes (rev-vdW-DF2 was 29% off, and misses). The 20 prefactors of desorption were 1.5 decades off, mostly too high, which only just passes, but is no better than guessing one value for all. The 16 free-energy barriers to a first reaction on metals were 26% off, mostly too low, which misses (rev-vdW-DF2 was 26% off, mostly too low, and misses). The 14 free-energy barriers to a layer's decomposition on metals were 51% off, mostly too high, which misses, and is no better than guessing one value for all (rev-vdW-DF2 was 50% off, and misses). The worst was four times too high, in a perfect layer that left its fragments no free site, and 3 more layers gave no value. The 10 chances that a precursor reacts at a collision were 4.2 decades off, too high in 8, which misses, and is no better than guessing one value for all (rev-vdW-DF2 was 4.0 decades off, too high in 8, and misses). About half of those references are our estimates from the dose that saturates a face, whereas the calculation is for its best site. The 12 chances that H₂ or CH₄ reacts at a collision with a metal were 1.6 decades off, too high in 12, which passes (rev-vdW-DF2 was 1.0 decades off, too high in 10, and passes). The 43 full layers' densities were 27% off, which misses. On metals the outcome was right for 42 of 43 molecules that react on heating, and 18 of 27 that leave whole, which misses. Another 5 of its slowest cases hadn't ended. No rate was checked for a precursor of Mo, Ru or Hf, on a native oxide, or for any precursor on a layer. Such calculations failed our test of whether they predict a measured selectivity. A kinetic rule, which we fixed beforehand, turned their energies into a call of growth on one surface, on the other, or with no selectivity. It was right for 22 of 50 published cases (44%), where always saying “no selectivity” is right for 25. Of the 25 selective cases it got 6 and had 3 backwards, and it called 9 of the other 25 selective. Where all the functionals agreed it was right for 19 of 38. On 24 further cases it got 11, as does that same guess. This tests the slabs, the energies and that rule together, and says nothing of any one energy's accuracy. The simpler comparisons of rates that are given here weren't tested themselves, and neither they nor the methods' agreement should be read as a forecast of whether or where a film grows. Each surface is one small, ideal patch, which is taken to stay as it is. A rate is that of the most reactive site that was found, however scarce, so a face with few such sites can seem as reactive as one with many. Steps, grain boundaries, dirt, later reactions, the precursor's decomposition in the gas and the growth of nuclei are left out, so a ratio of first steps' rates isn't a film's selectivity."], "members": [{"member": "Ru(EtCp)₂ [bis(ethylcyclopentadienyl)ruthenium]", "note": "By r²SCAN+rVV10, on Ru(0001) the precursor binds by 3.2 eV and stays, and is assumed to be taken up at every collision, which is an upper limit, as any barrier on its way in is left out. On Ru(0001) its bound state already has a bond far longer than in the gas, and so is partly reacted. On H-terminated Si₃N₄ the precursor is taken up by reacting (Si–H* + Ru(EtCp)₂ → Si–Ru(EtCp)* + EtCpH), at under 10^-10 s⁻¹. Its calculated uptake is at least tenfold faster on Ru(0001) by all 3 methods. Its binding on Ru(0001) has these doubts. The bound molecule comes within 2.3 Å of its periodic image, so its energy includes that contact. The bound molecule has a bond far longer than in the gas (Ru–C, by 114%), so it's only loosely called whole. Its binding, and the barriers that count from it, are those of a molecule that has already opened or partly come apart.", "r²SCAN+rVV10": 24.0, "rev-vdW-DF2": 23.6, "optB88-vdW": 21.3}, {"member": "Ru(dmbd)(CO)₃ [tricarbonyl(2,3-dimethylbutadiene)ruthenium]", "note": "By r²SCAN+rVV10, on Ru(0001) the precursor binds by 4.1 eV and stays, and is assumed to be taken up at every collision, which is an upper limit, as any barrier on its way in is left out. On H-terminated Si₃N₄ the precursor is taken up by reacting (Ru(dmbd)(CO)₃ → Ru(dmbd)(CO)₂* + CO), at under 10^-10 s⁻¹. Its calculated uptake is at least tenfold faster on Ru(0001) by all 3 methods. Its binding on H-terminated Si₃N₄ has these doubts. D3's coefficients for Ru switch near these structures, by a step of about 0.13 eV for each such atom, so HSE06-D3(BJ)'s values are less sure.", "optB88-vdW": 18.6}, {"member": "RuO₄ [ruthenium tetroxide]", "note": "By r²SCAN+rVV10, on Ru(0001) the precursor binds by 4.8 eV and stays, and is assumed to be taken up at every collision, which is an upper limit, as any barrier on its way in is left out. On H-terminated Si₃N₄ the precursor is taken up by reacting (Si–H* + RuO₄ → Si–(RuO₄·H)*), at about 10^3 s⁻¹. Its calculated uptake is at least tenfold faster on Ru(0001) by all 3 methods. It's over 1 s⁻¹ on both by all 3 methods. Its binding on Ru(0001) has these doubts. The search for poses also met a reacted state (RuO₄ → RuO₂* + O* + O*) at about -6.7 eV in r²SCAN+rVV10, below the bound molecule and every product on the surface that is given. No path to it is given, so the molecule may be held more firmly than these values and rates suggest. One of its paths starts from a minimum at about -5.3 eV in r²SCAN+rVV10, which lies below the bound molecule but wasn't counted as whole. A molecule that settles there is held more firmly, and may face higher barriers, than is given. Its binding on H-terminated Si₃N₄ has these doubts. In r²SCAN+rVV10 the bound molecule closes the slab's gap, so part of an electron has probably moved between them, and the binding may depend more than usual on the cell and the functional. D3's coefficients for Ru switch near these structures, by a step of about 0.09 eV for each such atom, so HSE06-D3(BJ)'s values are less sure. Its reaction on H-terminated Si₃N₄ has these doubts. Its reaction energy is that of a lower form of the product, to which no way was calculated.", "r²SCAN+rVV10": 1.7, "rev-vdW-DF2": 1.8, "optB88-vdW": 1.1}]}, {"quantity": "the precursor's binding energy on the first clean surface less that on the second, in eV, which is negative where the first binds it more strongly", "methods_and_checks": ["Plane-wave PAW DFT, on periodic slabs. Learned potentials quenched any glass and proposed the poses and paths, and r²SCAN+rVV10 refined the lowest, so it gives the structures, bond lengths and charges. The other functionals' energies are single points on those structures, with hybrids only where the slab has a gap. A lower pose or path may exist, and only a few sorts of first reaction were searched. This method's transition states missed our check against measurements: r²SCAN+rVV10 put 18 of 19, mostly of small molecules on silicon and metals, lower against the gas than experiments do, and was off by 0.38 eV on average (76% of their mean size, or 3.7 decades in a rate at 250 °C), and rev-vdW-DF2 by 0.30 eV (59%). A second check judged r²SCAN+rVV10's mean errors by pass marks that we fixed beforehand. Its measurements are mostly of small molecules, and its desorptions mostly of weakly bound ones, near 200 K. The 55 free-energy barriers to desorption from metals were 22% off, mostly too high, which passes, but is no better than guessing one value for all (rev-vdW-DF2 was 30% off, mostly too low, and misses). Without Au and Ag r²SCAN+rVV10's error is 32%, which would miss. The 31 on bare oxides and graphite were 18% off, which passes (rev-vdW-DF2 was 29% off, and misses). The 20 prefactors of desorption were 1.5 decades off, mostly too high, which only just passes, but is no better than guessing one value for all. The 16 free-energy barriers to a first reaction on metals were 26% off, mostly too low, which misses (rev-vdW-DF2 was 26% off, mostly too low, and misses). The 14 free-energy barriers to a layer's decomposition on metals were 51% off, mostly too high, which misses, and is no better than guessing one value for all (rev-vdW-DF2 was 50% off, and misses). The worst was four times too high, in a perfect layer that left its fragments no free site, and 3 more layers gave no value. The 10 chances that a precursor reacts at a collision were 4.2 decades off, too high in 8, which misses, and is no better than guessing one value for all (rev-vdW-DF2 was 4.0 decades off, too high in 8, and misses). About half of those references are our estimates from the dose that saturates a face, whereas the calculation is for its best site. The 12 chances that H₂ or CH₄ reacts at a collision with a metal were 1.6 decades off, too high in 12, which passes (rev-vdW-DF2 was 1.0 decades off, too high in 10, and passes). The 43 full layers' densities were 27% off, which misses. On metals the outcome was right for 42 of 43 molecules that react on heating, and 18 of 27 that leave whole, which misses. Another 5 of its slowest cases hadn't ended. No rate was checked for a precursor of Mo, Ru or Hf, on a native oxide, or for any precursor on a layer. These are calculated steps on ideal slabs, and no forecast of whether or where a film grows, even where the methods agree. A rule that we built on such steps called 22 of 50 published cases of selective deposition rightly (44%), where always saying “no selectivity” gets 25."], "members": [{"member": "Ru(EtCp)₂ [bis(ethylcyclopentadienyl)ruthenium]", "note": "Its binding on Ru(0001) has these doubts. The bound molecule comes within 2.3 Å of its periodic image, so its energy includes that contact. The bound molecule has a bond far longer than in the gas (Ru–C, by 114%), so it's only loosely called whole. Its binding, and the barriers that count from it, are those of a molecule that has already opened or partly come apart.", "r²SCAN+rVV10": -2.41, "rev-vdW-DF2": -2.02, "optB88-vdW": -1.69}, {"member": "Ru(dmbd)(CO)₃ [tricarbonyl(2,3-dimethylbutadiene)ruthenium]", "note": "Its binding on H-terminated Si₃N₄ has these doubts. D3's coefficients for Ru switch near these structures, by a step of about 0.13 eV for each such atom, so HSE06-D3(BJ)'s values are less sure.", "r²SCAN+rVV10": -3.52, "rev-vdW-DF2": -2.95, "optB88-vdW": -2.45}, {"member": "RuO₄ [ruthenium tetroxide]", "note": "Its binding on Ru(0001) has these doubts. The search for poses also met a reacted state (RuO₄ → RuO₂* + O* + O*) at about -6.7 eV in r²SCAN+rVV10, below the bound molecule and every product on the surface that is given. No path to it is given, so the molecule may be held more firmly than these values and rates suggest. One of its paths starts from a minimum at about -5.3 eV in r²SCAN+rVV10, which lies below the bound molecule but wasn't counted as whole. A molecule that settles there is held more firmly, and may face higher barriers, than is given. Its binding on H-terminated Si₃N₄ has these doubts. In r²SCAN+rVV10 the bound molecule closes the slab's gap, so part of an electron has probably moved between them, and the binding may depend more than usual on the cell and the functional. D3's coefficients for Ru switch near these structures, by a step of about 0.09 eV for each such atom, so HSE06-D3(BJ)'s values are less sure.", "r²SCAN+rVV10": -4.21, "rev-vdW-DF2": -3.62, "optB88-vdW": -3.57}]}]}